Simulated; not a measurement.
{"property": "formation energy and charge levels of a defect in a 2D semiconductor or insulator", "host": "monolayer SnSe₂ (1T)", "formula": "SnSe2", "defect": "an adatom of S", "symbol": "S_ad", "series": ["Adatoms on monolayer SnSe₂, with what is put in changing", "Monolayers with S as an adatom, with the host changing"], "method": "Plane-wave PAW DFT in our DFT code, on a free-standing monolayer that repeats only in its plane, with no symmetry and no vibrations. r²SCAN+rVV10 made 98 rough relaxations in a cell of 36 sites at one k-point, from different sites, remade bonds, random moves and net spins, and from the lowest neutral shapes among 120 relaxations in a learned potential. The search had no starts from the learned potential PET-MAD. In 3,051 other cases its starts gave a neutral form over 0.1 eV (4% of a typical gap) below the other first starts' in 1.0%, and such a form of another defect in 2.4%. That test covered only neutral states. r²SCAN+rVV10 relaxed the lowest few at each charge in the main cell of 108 sites at Γ, and HSE06, which has no dispersion here, relaxed the lowest few of those, and each charge's shape at the next. r²SCAN+rVV10 also tried HSE06's lowest. rev-vdW-DF2 relaxed only r²SCAN+rVV10's lowest, or failing that HSE06's. Each of these three functionals has its own lattice, which is held. Forces were brought under 0.025 eV/Å. The charges from −2 to +2 were tried. The screened hybrid is a single point on HSE06's structure. It is r²SCAN with a share of exact exchange that follows the sheet's calculated screening, from 10% at short range to 100% at long range. Spin–orbit coupling is only in the values that name it, which are single points with any moment along the normal. Each listed charge's lowest state in the main cell was tested by our DFT code's search for lower electronic states. A charged cell is corrected to a lone defect by our own form of the dielectric-slab correction (after Komsa and others, Phys. Rev. X 4, 031044), with r²SCAN+rVV10's static polarisabilities and the far atoms' potentials. The large cell has 192 sites.", "lab_check_and_known_error": "This kind missed its lab check for levels, sites and ionisation energies, and passed it for the type of doping. The levels were measured by tunnelling in Mo and W dichalcogenides on substrates, while these sheets are free, and are themselves uncertain by 0.1 to 0.35 eV. With spin–orbit shifts added, HSE06's one-electron levels missed 21 measured depths by 0.30 eV on average (14% of the gap, against a mark of 10%), mostly by being shallower, and ordered 87% of clearly different pairs rightly. Its charge transition levels missed 12 by 0.29 eV (15%), the screened hybrid's by 0.27 (14%), and both ordered only 55% rightly. HSE06 had the measured type of doping in 24 of 26 cases, and the site, shape or spin in 10 of 14, some of them measured on thicker crystals, and two hosts' ionisation energies missed by 3% on average. Before doubtful measurements were set aside those were 25 of 29, 10 of 15 and, for three hosts, 6%. No formation energy was checked against a measurement. In r²SCAN+rVV10, and mostly in Mo and W dichalcogenides, a cell about twice as large moved formation energies and levels by 0.02 eV on average (under 1% of the mean energy or gap), though a shallow carrier's can move by 0.2. In that functional VASP repeated 49 formation energies to 0.02 eV on average (0.7% of their mean size), and 99 levels to under 0.01 eV (0.3% of the gap). In 59 cases from across this kind, a search with three times the starts found an HSE06 state that was over 0.1 eV lower (4% of a typical gap) at 10 of 195 charges, by up to 0.85 eV, though at none in a Mo or W dichalcogenide.", "definitions": "A defect counts as named while its guests stay near their sites and no other atom leaves its own by most of a bond. Other defects of the same atoms, such as swaps, weren't searched in full. Charge transition levels are thermodynamic, between the lowest shapes and spins found at each charge, and include the weakly screened energy of charging a sheet in vacuum. Of the band gaps, only the screened hybrid's and G₀W₀'s have that energy too, so a level just beyond another method's edge (a negative depth) can be inside a free sheet's gap. The screened hybrid's depths can be a few tenths of an eV too large, as its gap is mostly wider than G₀W₀'s and lacks spin–orbit coupling. A substrate or a dielectric would narrow the gap, and make donors and acceptors shallower. A carrier spreads over the cell if its mean weight on the outer half of the atoms is over 60% of that on all. A charge that is only such a carrier isn't counted, and a method that doesn't hold a charge has no value for its levels. A defect that is positive at mid-gap acts as a donor, and one that is negative as an acceptor, while a neutral one may still be a deep trap. There two charges are given where a level lies within 0.1 eV, and a neutral defect's spread carrier counts as given up. The screening length is 2π times the in-plane polarisability. One-electron levels are Kohn–Sham eigenvalues above that method's valence band, aligned by the far atoms with no charge correction. They're among the ten bands on either side of the last filled one, less those that spread over the cell. Without spin or spin–orbit coupling each holds two electrons. HSE06's solid reservoirs have r²SCAN+rVV10's cells, which are scaled to its own minimum unless they hold layers, chains or molecules. In a limit that is rich in one of the host's elements, the monolayer sets the other's, and no further compound is considered. A method in which the monolayer is unstable against its elements has no such limits. Heights count from the bent sheet, and nearest atoms are in Å from the defect's middle, with z along the normal. Moments are Hirshfeld's. A small v is a vacancy.", "notes": ["At the charge -1, r²SCAN+rVV10 didn't hold a further electron at the defect.", "At the charge -2, r²SCAN+rVV10 didn't hold a further electron at the defect."], "host_values": {"lattice_constants_Å": {"HSE06": [3.823], "r²SCAN+rVV10": [3.815], "rev-vdW-DF2": [3.848]}, "bonds_in_HSE06_Å": {"Sn–Se": [2.7]}, "band_gap_eV": {"HSE06": 1.52, "screened hybrid": 2.36, "r²SCAN+rVV10": 1.1, "rev-vdW-DF2": 0.71, "r²SCAN+rVV10 with spin–orbit coupling": 1.08, "G₀W₀ from r²SCAN, on HSE06's structure": 2.19}, "valence_band_from_the_vacuum_eV": {"HSE06": -6.58, "screened hybrid": -7.05, "r²SCAN+rVV10": -6.34, "rev-vdW-DF2": -6.17, "r²SCAN+rVV10 with spin–orbit coupling": -6.29}, "static_screening_length_in_r²SCAN+rVV10_Å": 57.8, "carriers_trapped_by_the_perfect_sheet": {"about": "In the same cells and methods, the sheet with no defect was searched for a pair of holes or of electrons that traps itself, from joined atoms and broken bonds, and in HSE06 for a single carrier, from a few distortions. A positive depth means that they are lower trapped than in the band, and a negative one that the state is metastable. No barrier to trapping was calculated, and none of this was checked against a measurement.", "states": [{"carriers": "two holes", "structure_in_HSE06": "Of the host's atoms, these have drawn together: Se–Se from 3.82 to 2.39 Å. Of the host's atoms, these have drawn apart: Se–Sn from 2.70 to 3.85 Å (×2). The sheet bends by 0.2 Å across the cell.", "transition": "(+2/0)", "above_the_valence_band_eV": {"HSE06": -0.08, "screened hybrid": 0.24, "r²SCAN+rVV10": -0.44}}]}, "formation_energy_eV_per_formula_unit": {"HSE06": -1.22, "r²SCAN+rVV10": -1.11, "rev-vdW-DF2": -0.81}}, "formation_energy_when_neutral_eV": {"caution": "Some of these results are doubtful; see the notes after them.", "from α-S": {"HSE06": 0.68, "r²SCAN+rVV10": 0.69, "rev-vdW-DF2": 0.46, "r²SCAN+rVV10 in the large cell": 0.72}, "notes_on_the_results": {"caution": ["In HSE06 the neutral adatom has moved one of the sheet's atoms 1.4 Å off its site, so this isn't a plain adatom's value."]}}, "energy_released_as_the_free_neutral_atom_joins_the_sheet_eV": {"HSE06": 2.14, "r²SCAN+rVV10": 2.38, "rev-vdW-DF2": 2.69, "r²SCAN+rVV10 in the large cell": 2.35}, "charge_with_the_Fermi_level_at_mid_gap": {"HSE06": "0", "screened hybrid": "0", "r²SCAN+rVV10": "0", "rev-vdW-DF2": "0"}, "charges_stable_within_the_gap": {"HSE06": [2, 0], "screened hybrid": [2, 0]}, "charge_transition_levels": [{"transition": "(+2/+1)", "caution": "Some of these results are doubtful; see the notes after them.", "from_the_vacuum_eV": {"HSE06": -6.14, "screened hybrid": -6.31, "r²SCAN+rVV10": -6.37, "rev-vdW-DF2": -6.36, "r²SCAN+rVV10 with spin–orbit coupling": -6.36, "r²SCAN+rVV10 in the large cell": -6.39}, "above_the_valence_band_eV": {"HSE06": 0.44, "screened hybrid": 0.73, "r²SCAN+rVV10": -0.03, "rev-vdW-DF2": -0.18, "r²SCAN+rVV10 with spin–orbit coupling": -0.06, "r²SCAN+rVV10 in the large cell": -0.05}, "below_the_conduction_band_eV": {"HSE06": 1.08, "screened hybrid": 1.63, "r²SCAN+rVV10": 1.13, "rev-vdW-DF2": 0.89, "r²SCAN+rVV10 with spin–orbit coupling": 1.14, "r²SCAN+rVV10 in the large cell": 1.15}, "notes_on_the_results": {"caution": ["At the charge +2 the same atoms were 0.2 eV lower as another defect, in r²SCAN+rVV10's rough search, which isn't counted. In HSE06 the charge +1 is never the lowest (negative U)."]}}, {"transition": "(+1/0)", "caution": "Some of these results are doubtful; see the notes after them.", "from_the_vacuum_eV": {"HSE06": -6.44, "screened hybrid": -6.51, "r²SCAN+rVV10": -6.4, "rev-vdW-DF2": -6.35, "r²SCAN+rVV10 with spin–orbit coupling": -6.39, "r²SCAN+rVV10 in the large cell": -6.39}, "above_the_valence_band_eV": {"HSE06": 0.14, "screened hybrid": 0.54, "r²SCAN+rVV10": -0.07, "rev-vdW-DF2": -0.17, "r²SCAN+rVV10 with spin–orbit coupling": -0.1, "r²SCAN+rVV10 in the large cell": -0.06}, "below_the_conduction_band_eV": {"HSE06": 1.39, "screened hybrid": 1.82, "r²SCAN+rVV10": 1.17, "rev-vdW-DF2": 0.89, "r²SCAN+rVV10 with spin–orbit coupling": 1.17, "r²SCAN+rVV10 in the large cell": 1.16}, "notes_on_the_results": {"caution": ["In HSE06 the neutral adatom has moved one of the sheet's atoms 1.4 Å off its site, so this isn't a plain adatom's value. In HSE06 the charge +1 is never the lowest (negative U)."]}}, {"transition": "(+2/0)", "caution": "Some of these results are doubtful; see the notes after them.", "from_the_vacuum_eV": {"HSE06": -6.29, "screened hybrid": -6.41, "r²SCAN+rVV10": -6.38, "rev-vdW-DF2": -6.35, "r²SCAN+rVV10 with spin–orbit coupling": -6.38, "r²SCAN+rVV10 in the large cell": -6.39}, "above_the_valence_band_eV": {"HSE06": 0.29, "screened hybrid": 0.64, "r²SCAN+rVV10": -0.05, "rev-vdW-DF2": -0.18, "r²SCAN+rVV10 with spin–orbit coupling": -0.08, "r²SCAN+rVV10 in the large cell": -0.05}, "below_the_conduction_band_eV": {"HSE06": 1.23, "screened hybrid": 1.72, "r²SCAN+rVV10": 1.15, "rev-vdW-DF2": 0.89, "r²SCAN+rVV10 with spin–orbit coupling": 1.16, "r²SCAN+rVV10 in the large cell": 1.16}, "notes_on_the_results": {"caution": ["In HSE06 the neutral adatom has moved one of the sheet's atoms 1.4 Å off its site, so this level may join two forms. At the charge +2 the same atoms were 0.2 eV lower as another defect, in r²SCAN+rVV10's rough search, which isn't counted."]}}], "agreement_of_the_methods": "HSE06, r²SCAN+rVV10 and rev-vdW-DF2 agree on the sign of the formation energy from the elements, and span 0.23 eV, or 33% of the largest. HSE06, screened hybrid, r²SCAN+rVV10 and rev-vdW-DF2 agree on its charge at mid-gap. From the vacuum, the 4 functionals' (+2/+1) levels span 0.23 eV, or 15% of HSE06's gap. From the vacuum, the 4 functionals' (+1/0) levels span 0.16 eV, or 11% of HSE06's gap. From the vacuum, the 4 functionals' (+2/0) levels span 0.12 eV, or 8% of HSE06's gap.", "states": [{"charge": 2, "method": "HSE06", "net_spin_μB": 0, "structure": "One S lies 1.48 Å beyond the sheet's outer plane of atoms, bridging two atoms, with 2 Se at 2.19 Å. Of the host's atoms, these have drawn apart: Se–Sn from 2.70 to 3.41 Å (×2). The sheet bends by 0.2 Å across the cell.", "Bader_charges_e": ["S -0.14"], "one_electron_levels_in_the_gap_eV": {"HSE06": [], "r²SCAN+rVV10 with spin–orbit coupling": ["0.95 (×2): empty"]}, "charge_correction_eV": 2.23, "nearest_atoms": ["S 0.00 0.00 3.13", "Se 1.77 0.22 1.86", "Se -1.76 0.23 1.84", "Se 0.00 -3.20 1.84", "Sn 0.01 1.46 -0.16", "Se 0.01 3.55 1.44", "Sn 1.90 -2.04 0.34", "Sn -1.88 -2.04 0.32"]}, {"charge": 1, "method": "HSE06", "net_spin_μB": 1, "structure": "One Se lies 0.87 Å outwards and 1.11 Å sideways from a site of Se, with 1 S at 2.11 Å and 1 Sn at 2.69 Å. From it, that site's other neighbours are 2 Sn at 3.96 Å. One S lies 0.34 Å outwards and 0.92 Å sideways from a site of Se, with 1 Se at 2.11 Å and 2 Sn at 2.77 and 2.79 Å. The sheet bends by 0.2 Å across the cell.", "largest_moments_μB": ["Se 0.44", "S 0.16", "Se 0.05", "Se 0.05"], "Bader_charges_e": ["Se +0.07", "S -0.51"], "one_electron_levels_in_the_gap_eV": {"HSE06": ["0.73: down, empty, 74% on Se, 14% on Sn, 12% on S"], "r²SCAN+rVV10 with spin–orbit coupling": ["0.27: empty"]}, "charge_correction_eV": 0.57, "nearest_atoms": ["Se -0.01 -1.02 2.59", "S 0.01 1.02 2.02", "Sn 0.01 -2.37 0.26", "Sn 1.99 1.33 0.12", "Sn -1.99 1.34 0.10", "Se 1.96 3.55 1.61", "Se -1.99 -3.43 1.76", "Se -1.95 3.55 1.60", "Se 2.00 -3.44 1.76", "Se 1.80 -0.99 -1.18", "Se -1.79 -0.99 -1.18", "Se 0.00 2.32 -1.43", "Se -3.79 0.15 1.72", "Se 3.80 0.14 1.73", "Sn 0.00 4.60 0.00"], "next_states_found": [{"higher_by_eV": {"HSE06": 0.03}, "net_spin_μB": 1, "structure": "One S lies 0.85 Å beyond the sheet's outer plane of atoms, with 1 Se at 2.10 Å and 1 Sn at 2.57 Å. Of the host's atoms, these have drawn apart: Se–Sn from 2.70 to 3.82 Å. The sheet bends by 0.2 Å across the cell."}, {"higher_by_eV": {"HSE06": 0.06}, "net_spin_μB": 1, "structure": "One S lies 1.42 Å beyond the sheet's outer plane of atoms, bridging two atoms, with 2 Se at 2.21 Å. Of the host's atoms, these have drawn apart: Se–Sn from 2.70 to 3.22 Å (×2)."}]}, {"charge": 0, "method": "HSE06", "net_spin_μB": 0, "structure": "One Se lies 0.91 Å outwards and 1.04 Å sideways from a site of Se, with 1 S at 2.13 Å and 1 Sn at 2.64 Å. From it, that site's other neighbours are 2 Sn at 3.92 Å. One S lies 0.16 Å outwards and 0.94 Å sideways from a site of Se, with 1 Se at 2.13 Å and 2 Sn at 2.62 Å. The sheet bends by 0.3 Å across the cell.", "Bader_charges_e": ["Se -0.11", "S -0.58"], "one_electron_levels_in_the_gap_eV": {"HSE06": ["0.14: filled, 81% on Se, 10% on Sn, 9% on S"], "r²SCAN+rVV10 with spin–orbit coupling": ["0.12 (×2): filled"]}, "nearest_atoms": ["Se 0.00 -0.99 2.73", "S 0.00 0.99 1.91", "Sn 1.96 1.28 0.20", "Sn -1.97 1.28 0.21", "Sn 0.00 -2.40 0.50", "Se -1.98 3.58 1.62", "Se 1.97 3.58 1.62", "Se -1.78 -1.07 -1.06", "Se 1.77 -1.07 -1.06", "Se 2.03 -3.56 1.86", "Se -2.04 -3.56 1.86", "Se -0.01 2.29 -1.40", "Se 3.81 0.10 1.80", "Se -3.82 0.10 1.81", "Sn -0.01 4.55 0.01"], "next_states_found": [{"higher_by_eV": {"HSE06": 0.07}, "net_spin_μB": 0, "structure": "One S lies 0.83 Å beyond the sheet's outer plane of atoms, with 1 Se at 2.13 Å and 1 Sn at 2.51 Å. Of the host's atoms, these have drawn apart: Se–Sn from 2.70 to 3.71 Å. The sheet bends by 0.3 Å across the cell."}]}], "lowest_neutral_shapes_of_the_search": [{"method": "r²SCAN+rVV10, roughly, in the small cell", "above_the_lowest_eV": 0.0, "net_spin_μB": 0, "structure": "One Se lies 0.90 Å outwards and 1.04 Å sideways from a site of Se, with 1 S at 2.14 Å and 1 Sn at 2.65 Å. From it, that site's other neighbours are 2 Sn at 3.86 and 3.96 Å. One S lies 0.13 Å outwards and 0.93 Å sideways from a site of Se, with 1 Se at 2.14 Å and 2 Sn at 2.62 Å."}, {"method": "r²SCAN+rVV10, roughly, in the small cell", "above_the_lowest_eV": 0.04, "net_spin_μB": 0, "structure": "One S lies 0.85 Å beyond the sheet's outer plane of atoms, with 1 Se at 2.13 Å and 1 Sn at 2.54 Å. Of the host's atoms, these have drawn apart: Se–Sn from 2.71 to 3.71 Å."}, {"method": "r²SCAN+rVV10, roughly, in the small cell", "above_the_lowest_eV": 0.26, "net_spin_μB": 0, "structure": "One S lies 1.98 Å beyond the sheet's outer plane of atoms, in line with a site of Se along the normal, with 1 Se at 2.08 Å."}], "run_times": ["r²SCAN+rVV10 single point in our DFT code (36 atoms): 18 s on 4 vCPUs (AMD EPYC).", "r²SCAN+rVV10 rough relaxations of the search, up to eight in turn, in our DFT code, 17 runs (37 atoms): 97 to 1,239 s each on 4 vCPUs (AMD EPYC 9755).", "relaxations with a learned potential, and not DFT (37 atoms): 3 s on one shared H100.", "r²SCAN+rVV10 single point in our DFT code, 5 runs (108 to 109 atoms): 45 to 194 s each on 16 vCPUs (AMD EPYC, AMD EPYC 9755, Intel Xeon 6975P-C).", "r²SCAN+rVV10 relaxation in our DFT code, 13 runs (109 atoms): 190 to 699 s each on 16 vCPUs (AMD EPYC 9755, Intel Xeon 6975P-C).", "HSE06 single point in our DFT code (108 atoms): 14 s on one H200.", "HSE06 relaxation in our DFT code, 10 runs (109 atoms): 13 to 31 s each on one H100.", "HSE06 search for a lower electronic state in our DFT code, 5 runs (109 atoms): 36 to 42 s each on one H100.", "r²SCAN+rVV10 search for a lower electronic state in our DFT code, 5 runs (109 atoms): 263 to 443 s each on 16 vCPUs (AMD EPYC 9755, Intel Xeon 6975P-C).", "screened hybrid single point in our DFT code (108 atoms): 36 s on one H200.", "screened hybrid single point with a search for a lower electronic state in our DFT code, 3 runs (109 atoms): 47 to 109 s each on one H100.", "rev-vdW-DF2 single point in our DFT code (108 atoms): 47 s on 16 vCPUs (AMD EPYC).", "rev-vdW-DF2 relaxation with a search for a lower electronic state in our DFT code, 3 runs (109 atoms): 177 to 461 s each on 16 vCPUs (AMD EPYC 9755).", "r²SCAN+rVV10 spin–orbit single point in our DFT code (108 atoms): 14 s on one H200.", "r²SCAN+rVV10 spin–orbit single point with a search for a lower electronic state in our DFT code, 3 runs (109 atoms): 16 to 36 s each on one H100.", "r²SCAN+rVV10 single point in our DFT code (192 atoms): 13 s on one H200.", "r²SCAN+rVV10 relaxation in our DFT code, 3 runs (193 atoms): 23 to 39 s each on one H100."]}